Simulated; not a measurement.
{"material": "amorphous Al₄₅Si₃₀Y₂₅ oxide", "nominal_atomic_percent": {"Al": 16.98, "O": 62.26, "Si": 11.32, "Y": 9.43}, "how_its_cells_were_made": "The learned potential PET-MAD-S 1.6 cooled 6 melts of about 98 atoms (starting temperature 3700 to 4200 K) at 82 to 93 K/ps, with its pressure corrected to DFT's, to 45% of their starting temperature, and then to 300 K in a few ps. VASP, in r²SCAN+rVV10 without spin, then relaxed each glass's atoms and volume at 0 K. Springs kept the hot anions from pairing. So fast a quench leaves more disorder than a real glass has, and the composition may really crystallise or unmix.", "cell": "Number 2 of 6. One cell's values scatter about the glass's.", "atoms_in_the_cell": {"Al": 16, "O": 61, "Si": 11, "Y": 10}, "structure": {"method": "A learned potential's quench, last relaxed in r²SCAN+rVV10 by our DFT code.", "cubic_cell_side_angstrom": 10.786, "positions_angstrom": {"Al": [[2.69, 4.85, 9.44], [9.09, 10.62, 0.35], [10.72, 5.43, 7.72], [0.34, 9.44, 1.96], [5.18, 9.9, 2.48], [10.59, 4.28, 1.9], [3.48, 10.37, 5.07], [9.22, 7.26, 0.79], [5.55, 4.07, 8.08], [0.85, 0.13, 9.81], [0.75, 6.26, 10.48], [6.21, 1.78, 4.27], [8.94, 7.95, 5.89], [6.81, 1.43, 9.74], [10.17, 8.35, 8.74], [6.11, 7.09, 1.63]], "O": [[8.32, 9.13, 10.68], [10.49, 5.79, 0.99], [9.66, 8.51, 2.03], [10.6, 10.06, 8.65], [0.06, 10.53, 0.59], [8.45, 0.73, 1.81], [6.38, 8.66, 2.44], [4.33, 4.98, 8.95], [4.5, 9.68, 6.32], [5.2, 3.2, 4.53], [3.0, 1.34, 1.09], [4.4, 2.96, 7.11], [7.24, 2.7, 3.2], [7.71, 6.73, 5.44], [6.78, 2.41, 0.58], [1.83, 9.98, 5.36], [8.66, 8.38, 7.72], [8.99, 5.03, 7.85], [0.44, 1.82, 9.63], [2.99, 3.39, 10.34], [3.84, 1.25, 5.39], [5.99, 0.31, 3.38], [5.68, 7.33, 10.73], [2.58, 10.47, 9.91], [7.88, 6.59, 1.86], [6.4, 4.85, 6.74], [4.72, 8.95, 8.79], [6.77, 4.76, 9.48], [1.0, 3.17, 1.36], [5.69, 5.33, 2.04], [8.08, 9.42, 5.3], [9.33, 2.12, 7.81], [8.99, 4.36, 4.89], [8.99, 3.54, 1.81], [6.93, 1.44, 5.87], [10.3, 0.86, 5.66], [5.74, 7.41, 7.06], [0.02, 10.25, 3.48], [6.54, 2.56, 8.38], [10.45, 9.1, 5.94], [10.13, 6.83, 4.95], [2.84, 3.94, 5.08], [3.6, 3.74, 1.92], [6.97, 10.73, 8.58], [2.5, 7.14, 4.04], [8.59, 6.51, 9.98], [3.05, 7.57, 7.2], [0.94, 5.01, 9.1], [0.19, 7.15, 7.75], [0.52, 4.96, 6.16], [4.51, 10.06, 0.85], [4.12, 7.4, 2.02], [9.26, 3.75, 9.96], [4.91, 1.14, 9.84], [3.76, 9.51, 3.53], [0.32, 4.83, 3.46], [1.91, 8.67, 1.82], [8.68, 1.21, 10.08], [10.76, 7.82, 10.33], [5.45, 6.07, 4.63], [2.5, 6.25, 10.57]], "Si": [[2.52, 2.91, 1.04], [3.76, 0.44, 10.76], [6.27, 6.3, 5.98], [3.94, 2.91, 5.54], [8.36, 5.02, 9.39], [2.99, 8.14, 2.9], [7.93, 2.31, 1.79], [10.39, 5.2, 4.83], [9.73, 2.3, 9.36], [0.26, 10.39, 5.07], [4.41, 8.36, 7.31]], "Y": [[5.22, 4.18, 0.29], [3.66, 8.12, 10.6], [1.33, 7.62, 5.91], [6.93, 8.4, 9.21], [5.3, 0.86, 7.4], [8.88, 10.7, 7.06], [8.15, 9.69, 3.24], [7.46, 5.11, 3.38], [3.77, 5.17, 3.56], [8.09, 3.27, 6.54]]}}, "density": {"method": "The volume that VASP's r²SCAN+rVV10 gave after the learned potential's quench.", "known_error": "It was 4% from the measured density (root mean square) in 45 oxide glasses and dense films.", "g_per_cm3": 3.45}, "thermal_conductivity": {"method": "Calculated by the harmonic theory of Allen and Feldman, in r²SCAN+rVV10 without spin, by our plane-wave PAW DFT code. That relaxed the cell's atoms again at its volume, to 0.003 eV/Å, and found its force constants by perturbation theory, at 500 eV and Γ. They were interpolated to 4×4×4 wavevectors, with the long-ranged forces of the Born charges. A mode's diffusivity sums its couplings to the others by the heat flux, and we gave that sum's delta function a Gaussian's standard deviation of 1.4 meV, which is four spacings of the lower half of the modes. The modes have Bose–Einstein statistics, and the structure is frozen at every temperature. Anharmonicity, the long free paths of sound waves, any electrons' heat and a film's interfaces are left out.", "known_error": "It usually reads low, and it failed its check on films. For about 55 bulk oxide glasses at room temperature, it gave a median 0.8 of the measured value, and 0.65 to 1.1 for eight in ten. About a quarter of those were measured as diffusivities, which we multiplied by our own heat capacities. For 19 oxide and nitride films the median was 0.8 too, but that range was 0.5 to 1.6, and it predicted the changes between one laboratory's films no better than assuming none. In–Zn and In–Ga–Zn oxides read 0.45 to 0.75, and no oxide of Hf or Zr could be checked. Other temperatures are nearly unchecked, and the cold values can be much lower still, as Si₃N₄'s was at 100 K.", "at_300_k_w_per_m_k": 0.906, "along_x_y_and_z_at_300_k_w_per_m_k": [0.956, 0.857, 0.904], "by_temperature_w_per_m_k": {"100 K": 0.422, "150 K": 0.607, "200 K": 0.74, "250 K": 0.836, "300 K": 0.906, "400 K": 0.997, "500 K": 1.05, "600 K": 1.08}}, "dielectric_response": {"method": "Perturbation theory in r²SCAN+rVV10 by our DFT code, on a shifted 2×2×2 mesh, with the ions' part from the harmonic modes at Γ. One soft mode can dominate that part in a cell.", "known_error": "These weren't themselves checked against measurements. In 356 oxide cells both constants were a median 2% above those of a method in VASP, whose static constant erred by about 25% against measured oxides. That one was 1.6 to 1.8 times too high for five of nine films with much La or Zr, and only 0.4 to 0.6 of the four highest measured constants, those of Nb₂O₅, SrTa₂O₆, LaLuO₃ and a bismuth borate.", "electronic_dielectric_constant": 2.86, "static_dielectric_constant": 9.03, "mean_born_charges_e": {"Al": 2.74, "O": -1.87, "Si": 3.14, "Y": 3.57}}, "run_times": ["r²SCAN+rVV10 relaxation, perturbation theory with a field and Allen–Feldman sums in our DFT code (98 atoms): 408 s on 16 vCPUs (AMD EPYC)."]}